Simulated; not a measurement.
{"formula": "SrMg2Ga2", "space_group": "I4/mmm", "property": "Bader charges", "method": {"name": "r²SCAN, with Bader's analysis of the density", "program": "our DFT code", "known_error": "In our tests on over 100 crystals, our DFT code's and VASP's mean charges of an element differed by 0.01 e in the median, and by about 0.3 e at most, in perchlorates, where our DFT code's match a calculation with all the electrons."}, "notes": ["A Bader charge is not an oxidation state: in a salt it's usually smaller, and in an alloy it also counts how the atoms share the space.", "Our own script averages the atoms' charges, and gives any maximum of the density on a bond between two like atoms of a non-metal or metalloid to those atoms.", "Electrons between the atoms, as in an electride, count as an atom's unless the density has a maximum there."], "structure": {"cell": {"a": 4.543, "c": 11.651}, "sites": [["Sr", "2a", 0, 0, 0], ["Mg", "4d", 0, 0.5, 0.25], ["Ga", "4e", 0, 0, 0.393]], "relaxed_in": "r²SCAN", "starting_structure": "a calculated one from the Open Quantum Materials Database"}, "values": {"mean_charges_e": {"Sr": 1.35, "Mg": 1.35, "Ga": -2.03}, "mean_basin_volumes_Å3": {"Sr": 21.0, "Mg": 9.0, "Ga": 40.6}}, "ground_state": {"method": "r²SCAN", "program": "our DFT code", "energy_above_hull_meV_per_atom": 0, "magnetic_order": "none"}, "run_times": {"this_property": ["Our DFT code, r²SCAN single point with Bader charges (5 atoms, 864 k-points): 11 s on 4 vCPUs (AMD EPYC)."]}}